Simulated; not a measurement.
{"formula": "Mg2Ru2Sn", "space_group": "P4/mbm", "property": "plasma frequency and Fermi velocity", "method": {"name": "r²SCAN", "program": "The DFT code and BoltzTraP2 26.3.1", "known_error": "In our tests on 28 metals, its plasma frequencies missed the measured ones by 13% in the median and were mostly too high, most of all in the magnets Fe and FeSn, at 1.7 and 2.6 times the measured."}, "notes": ["BoltzTraP2 interpolated the bands from 726 irreducible k-points. The sums over the Fermi surface are at 300 K, without spin–orbit coupling. The plasma frequency is Drude's, unscreened. All electrons are taken to have one mean free path λ, which isn't calculated. Correlations that make electrons heavier are left out.", "These are the figures of the magnetic order that is given, and can change much with that order.", "The remaining notes are on the crystal's structure and ground state.", "The magnetic orders were compared without spin–orbit coupling, which is strong on Ru, and can change which is lowest."], "caution": "The crystal's structure or ground state is in some doubt; see the notes after the results.", "structure": {"cell": {"a": 6.583, "c": 4.216}, "sites": [["Mg", "4g", 0.1645, 0.6645, 0], ["Ru", "4h", 0.3694, 0.8694, 0.5], ["Sn", "2b", 0, 0, 0.5]], "relaxed_in": "r²SCAN", "starting_structure": "a calculated one from the Alexandria database"}, "values": {"plasma_frequency_eV": 3.02, "rms_fermi_velocity_1e5_m_per_s": 3.61, "resistivity_times_mean_free_path_1e-16_ohm_m2": 23.1, "lowest_plasma_frequency_eV": 2.47, "highest_plasma_frequency_eV": 3.9, "resistivity_times_mean_free_path_along_best_axis_1e-16_ohm_m2": 17.2, "resistivity_times_mean_free_path_along_worst_axis_1e-16_ohm_m2": 28.0, "spin_polarisation_of_current_percent": 5}, "ground_state": {"method": "r²SCAN", "program": "dft", "energy_above_hull_meV_per_atom": 86, "magnetic_order": "ferromagnetic", "kind_of_order_is_decided_in_this_method": false}, "notes_on_the_results": {"notes": ["The plasma frequency is 2.47 eV in the ab plane and 3.90 along c, with a root mean square of 3.02.", "The resistivity times λ is 28.0 × 10⁻¹⁶ Ω m² in the ab plane and 17.2 along c, with a harmonic mean of 23.1.", "The mean plasma frequency is 2.19 eV for the majority spin and 2.09 eV for the minority spin, which add in squares. In these sums the two spins have 0.09 and 0.40 states per eV and atom, with root-mean-square velocities of 6.02 and 2.76 × 10⁵ m/s. With one relaxation time, the current's spin polarisation is 5%, in favour of the majority spin.", "The remaining notes are on the crystal's structure and ground state.", "The magnetic order is undecided, since the lowest states are too close to rank with confidence. DFT often gives a metal weak moments that the real one lacks, so this one's may not be real."]}, "run_times": {"this_property": ["r²SCAN single point with band energies, 7 runs (10 atoms, 512 k-points, spin-polarised): from 20 s (bands at 120 k-points) to 56 s (bands at 726 k-points) on 16 vCPUs (Intel Xeon), summing to 4.7 min.", "BoltzTraP2, band interpolation and Boltzmann transport, 4 runs (10 atoms, 16 bands): from 8 s (54 irreducible k-points) to 11 s (726 irreducible k-points) on 4 vCPUs (Intel Xeon), summing to 35 s.", "Together these used 78 vCPU-minutes."]}}